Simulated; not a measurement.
{"formula": "Cd4TeSe2S", "space_group": "I-42m", "property": "point defect", "of": {"defect": "Cd vacancy"}, "method": {"name": "HSE06 supercell at one k-point, with the atoms held where r²SCAN+rVV10 left them after a search in PBEsol, and corrected for its size", "program": "VASP 6.6.1, with our DFT code for the band gap and the permittivities, and pydefect 0.10.1 for the correction", "known_error": "This sort of defect wasn't checked systematically, but donors' levels deeper than 0.1 eV were 0.3 eV from measured ones on average, and anion vacancies' 0.5 eV; it binds localised holes less deeply than our study in r²SCAN, by up to 2 eV in the widest gaps."}, "notes": ["Charges from +4 to −2 were calculated, in a supercell of 48 atoms whose images lie 11.5 Å apart. There, at one mean-value k-point, away from Γ, VASP relaxed 36 defect structures with PBEsol, and then, with r²SCAN+rVV10, the best at each charge that the defect held. A relaxation stops, often at its first step in the second functional, once it is predicted to gain under 4 meV more in the first or 8 meV in the second, and that gain is counted. One that runs out of steps may have up to 50 meV left. The size correction (after Kumagai and Oba) uses a static permittivity of 10.0.", "At a charge of 0 or above, the vacancy's holes can bond the anions around it in many ways. So further starting structures brought those anions together, or moved one towards the empty site. The most promising new structures, if any, were also relaxed in r²SCAN+rVV10, and count where it finds them clearly lower. A still lower one isn't ruled out.", "The remaining notes are on the crystal's structure and ground state.", "Without spin–orbit coupling, a narrow gap in r²SCAN+rVV10 of a compound of Sb, Te, Hg or Tl can be too wide as well as too narrow.", "With spin–orbit coupling a gap in r²SCAN+rVV10 is usually too narrow, so it needn't be nearer the real one than the gap without."], "caution": "Some of these results are doubtful; see the notes after them.", "values": {"host_band_gap_eV": 1.56, "stable_charges": [2, 0, -2], "transition_levels": [{"charges": "+2/0", "above_valence_band_eV": 0.5, "below_conduction_band_eV": 1.05}, {"charges": "0/-2", "above_valence_band_eV": 0.88, "below_conduction_band_eV": 0.68}]}, "structure": {"cell": {"a": 6.148, "c": 12.239}, "sites": [["Cd", "8i", 0.2318, 0.2318, 0.6266], ["Te", "2a", 0, 0, 0], ["Se", "4d", 0, 0.5, 0.25], ["S", "2b", 0, 0, 0.5]], "relaxed_in": "r²SCAN+rVV10", "starting_structure": "a calculated one from the Alexandria database"}, "ground_state": {"method": "r²SCAN+rVV10", "program": "our DFT code", "energy_above_hull_meV_per_atom": 11, "magnetic_order": "none"}, "notes_on_the_results": {"notes": ["VASP then ran HSE06 on seven of the defect's structures and on the perfect cell, with the atoms held. Those are the states that were stable in r²SCAN or might become so, and the hybrid hasn't tested any other charge. The valence-band top is the perfect cell's highest level, moved by r²SCAN's step from its k-point to the true top, and the gap of 1.6 eV is HSE06's by our DFT code. These values leave out spin–orbit coupling, which narrows the ground state's gap by 0.12 eV.", "As the Fermi level rises through the gap, the defect's charge goes from +2 to 0, then −2. (+2/0) lies 0.50 eV above the valence-band top and 1.05 eV below the conduction-band bottom. It takes more than one electron at once (negative U), and there the charge +1 lies 0.53 eV higher. (0/−2) lies 0.88 eV above the valence-band top and 0.68 eV below the conduction-band bottom. It takes more than one electron at once (negative U), and there the charge −1 lies 0.12 eV higher.", "Counting from the valence-band top, the study from r²SCAN+rVV10's energies, in the same gap, has (+2/0) at 0.33 eV; (0/−1) unsettled at 0.53 eV; (−1/−2) at 0.91 eV. That study's energy at a charge of −1 isn't plain r²SCAN's, whose self-interaction tends to spread a carrier. The trapped hole's energy is taken from its orbital, as calculated in the same structure without that carrier.", "At a charge of −2, its nearest S (at first 2.54 Å away) moves about 0.15 Å inwards, its 2 nearest Se (at first 2.65 Å away) move about 0.2 Å inwards, and its nearest Te (at first 2.80 Å away) moves about 0.4 Å inwards. At a charge of 0, its nearest S (at first 2.54 Å away) moves about 0.2 Å inwards, its 2 nearest Se (at first 2.65 Å away) move by 0.2 to 0.6 Å inwards, and its nearest Te (at first 2.80 Å away) moves about 0.7 Å inwards, and one Se and one Te have formed a bond of 2.61 Å. At a charge of +2, one Te atom nearby moves 3.3 Å, into the empty site, and then has 1 S at 2.64 Å and 2 Se at 2.75 Å.", "With self-interaction taken out, the study in r²SCAN traps a hole 0.91 eV from the valence-band top, at a charge of −1. Methods can differ by half an eV or more on such a carrier, even on one structure.", "At a charge of +2 it has in effect become Te on Cd's site beside a vacancy of Te. No barrier to that change was calculated, so a plain vacancy may persist, with other levels. Only the nearest neighbours are listed, so longer bonds may be left out."]}, "run_times": {"this_property": ["Our DFT code, r²SCAN single point, 2 runs (8 atoms): 5 s (36 k-points) and 15 s (200 k-points) on 4 vCPUs (AMD EPYC).", "Our DFT code, r²SCAN single point with band energies, 2 runs (8 atoms, 36 k-points): 4 s (bands at 3 k-points) and 19 s (bands at 49 k-points) on 4 vCPUs.", "Our DFT code, HSE06 single point (8 atoms, 75 k-points): 49 s on 16 vCPUs (AMD EPYC).", "Our DFT code, r²SCAN single point with band energies (8 atoms, 75 k-points, bands at 4 k-points): 10 s on 4 vCPUs (AMD EPYC).", "Our DFT code, r²SCAN DFPT Γ-point phonons, permittivity and Born charges with their ground state (8 atoms, 5×5×5 k-mesh, 7×7×7 k-mesh for the density and further k-points of its own for the field's response): 66 s on 16 vCPUs (AMD EPYC).", "pydefect, finite-size charge corrections, 47 runs: 2 to 4 s each on 4 vCPUs, summing to 1.7 min.", "Its runs, timed or not, include those on the perfect crystal, and the semilocal search for the defect's structures."]}}